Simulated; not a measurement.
{"material": "amorphous Ga₀.₆Si₀.₄O₁.₂₄N₀.₃₁ on 4H-SiC", "family": "amorphous insulators on GaN and silicon carbide", "design": {"channel": "4H-SiC", "host": "Ga", "guest": "Si", "share": 0.4, "nitrogen": 0.2}, "what": "one periodic stack of amorphous Ga₀.₆Si₀.₄O₁.₂₄N₀.₃₁ and 4H-SiC(0001), with two interfaces", "formula": "Ga27C120H24N15O66Si138", "method": "Quenched from the melt with the learned potential PET-MAD, and partly relaxed in r²SCAN with the channel's inner planes held. The barriers use this stack's line-up, HSE06 edges for the channel, and dielectric-dependent PBE0 edges for the vibrating glass. The channel is two mirrored halves, whose backs are capped with hydrogen and face each other across a gap.", "check_against_measurements": {"summary": "Barriers for holes were compared with 18 photoemission values from three groups, mostly of simple oxides on GaN. A change of insulator within one group's values was 0.63 eV off, against 1.03 eV for predicting no change, but among the metal oxides alone it was hardly better than predicting no change. Barriers for electrons failed the same check (1.6 eV off, no better than no change), and oxynitrides, the interface's own dipole and the other properties are unchecked.", "properties": {"barrier for holes": {"bar": "missed, with an error in a change of 0.63 eV, where 0.5 was allowed and predicting no change gives 1.03", "least_change_taken_as_resolved": "0.65 eV"}}, "failed": {"barrier for electrons": "an error in a change of 1.63 eV, against a bar of 0.50 and 1.60 for predicting no change"}}, "known_limit": "Against 12 measured cases on GaN and SiC, ten of this method's conduction edges were within about 0.8 eV, as often high as low. MgO's was about 3 eV too low, and that of an oxide of Al and Ti 1.5 eV too high. So a change in the barrier for electrons between insulators was no better than predicting none.", "caveats": ["By our own rule, a cell is partly crystallised if its cations' strongest Bragg peak is over half a perfect crystal's. Glassy ones have 0.15 to 0.4 of it, and some lie between.", "The hybrid's gaps of these glasses can miss those of real films by about 2 eV either way. Silica's is 9.9 eV against a measured 8.9 (Afanas'ev and Stesmans, 2000), and MgO's barriers on GaN are 2.3 eV for holes and 0.1 for electrons, against a measured 1.2 and 2.8 (Supardan and colleagues, 2019)."], "quench_ps": 13.8, "partly_crystallised": false, "strongest_bragg_peak_of_the_cations": 0.191, "barriers_ev": {"electrons": 1.72, "holes": 0.275}, "r2scan_gap_at_one_k_point_ev": 0.181, "largest_force_left_ev_angstrom": 0.058, "structure_from_learned_potential": {"lattice_angstrom": [[9.228, 5.328, 0.0], [-9.228, 5.328, 0.0], [0.0, 0.0, 46.817]], "sites_fractional": [["Si", 0.0015, 0.5046, 0.5781], ["Si", 0.1759, 0.8484, 0.5875], ["Si", 0.9995, 0.0089, 0.5863], ["Si", 0.1632, 0.3341, 0.5871], ["Si", 0.3362, 0.6739, 0.5848], ["Si", 0.3349, 0.1726, 0.5858], ["Si", 0.5, 0.5035, 0.5847], ["Si", 0.6635, 0.8312, 0.5865], ["Si", 0.5048, 0.012, 0.5849], ["Si", 0.669, 0.3378, 0.5842], ["Si", 0.8409, 0.6757, 0.5868], ["Si", 0.8299, 0.1683, 0.5839], ["C", 0.1679, 0.6742, 0.5728], ["C", 0.3377, 0.008, 0.5715], ["C", 0.1673, 0.1721, 0.5724], ["C", 0.3302, 0.5025, 0.5729], ["C", 0.5023, 0.8405, 0.5724], ["C", 0.5022, 0.3383, 0.572], ["C", 0.6706, 0.6696, 0.5723], ["C", 0.8301, 0.0002, 0.5723], ["C", 0.6688, 0.1727, 0.5703], ["C", 0.8354, 0.5069, 0.572], ["C", 0.0054, 0.8427, 0.5738], ["C", 0.0001, 0.3361, 0.5716], ["Si", 0.1673, 0.6687, 0.5311], ["Si", 0.3339, 0.0014, 0.5316], ["Si", 0.1669, 0.1675, 0.532], ["Si", 0.3324, 0.4997, 0.5319], ["Si", 0.5011, 0.835, 0.5317], ["Si", 0.4999, 0.3336, 0.5316], ["Si", 0.6679, 0.6676, 0.5318], ["Si", 0.8321, 0.9991, 0.5318], ["Si", 0.6664, 0.1668, 0.5308], ["Si", 0.833, 0.5013, 0.5308], ["Si", 0.0012, 0.8359, 0.5324], ["Si", 0.0002, 0.3332, 0.5307], ["C", 0.1667, 0.5, 0.5182], ["C", 0.3333, 0.8333, 0.5182], ["C", 0.1667, 1.0, 0.5182], ["C", 0.3333, 0.3333, 0.5182], ["C", 0.5, 0.6667, 0.5182], ["C", 0.5, 0.1667, 0.5182], ["C", 0.6667, 0.5, 0.5182], ["C", 0.8333, 0.8333, 0.5182], ["C", 0.6667, 1.0, 0.5182], ["C", 0.8333, 0.3333, 0.5182], ["C", 0.0, 0.6667, 0.5182], ["C", 0.0, 0.1667, 0.5182], ["Si", 0.1667, 0.5, 0.4778], ["Si", 0.3333, 0.8333, 0.4778], ["Si", 0.1667, 1.0, 0.4778], ["Si", 0.3333, 0.3333, 0.4778], ["Si", 0.5, 0.6667, 0.4778], ["Si", 0.5, 0.1667, 0.4778], ["Si", 0.6667, 0.5, 0.4778], ["Si", 0.8333, 0.8333, 0.4778], ["Si", 0.6667, 1.0, 0.4778], ["Si", 0.8333, 0.3333, 0.4778], ["Si", 0.0, 0.6667, 0.4778], ["Si", 0.0, 0.1667, 0.4778], ["C", 0.1667, 0.6667, 0.4643], ["C", 0.3333, 0.0, 0.4643], ["C", 0.1667, 0.1667, 0.4643], ["C", 0.3333, 0.5, 0.4643], ["C", 0.5, 0.8333, 0.4643], ["C", 0.5, 0.3333, 0.4643], ["C", 0.6667, 0.6667, 0.4643], ["C", 0.8333, 0.0, 0.4643], ["C", 0.6667, 0.1667, 0.4643], ["C", 0.8333, 0.5, 0.4643], ["C", 0.0, 0.8333, 0.4643], ["C", 0.0, 0.3333, 0.4643], ["Si", 0.1667, 0.6667, 0.424], ["Si", 0.3333, 0.0, 0.424], ["Si", 0.1667, 0.1667, 0.424], ["Si", 0.3333, 0.5, 0.424], ["Si", 0.5, 0.8333, 0.424], ["Si", 0.5, 0.3333, 0.424], ["Si", 0.6667, 0.6667, 0.424], ["Si", 0.8333, 0.0, 0.424], ["Si", 0.6667, 0.1667, 0.424], ["Si", 0.8333, 0.5, 0.424], ["Si", 0.0, 0.8333, 0.424], ["Si", 0.0, 0.3333, 0.424], ["C", 1.0, 0.5, 0.4107], ["C", 0.1667, 0.8333, 0.4107], ["C", 0.0, 0.0, 0.4107], ["C", 0.1667, 0.3333, 0.4107], ["C", 0.3333, 0.6667, 0.4107], ["C", 0.3333, 0.1667, 0.4107], ["C", 0.5, 0.5, 0.4107], ["C", 0.6667, 0.8333, 0.4107], ["C", 0.5, 1.0, 0.4107], ["C", 0.6667, 0.3333, 0.4107], ["C", 0.8333, 0.6667, 0.4107], ["C", 0.8333, 0.1667, 0.4107], ["Si", 1.0, 0.5, 0.3702], ["Si", 0.1667, 0.8333, 0.3702], ["Si", 0.0, 0.0, 0.3702], ["Si", 0.1667, 0.3333, 0.3702], ["Si", 0.3333, 0.6667, 0.3702], ["Si", 0.3333, 0.1667, 0.3702], ["Si", 0.5, 0.5, 0.3702], ["Si", 0.6667, 0.8333, 0.3702], ["Si", 0.5, 1.0, 0.3702], ["Si", 0.6667, 0.3333, 0.3702], ["Si", 0.8333, 0.6667, 0.3702], ["Si", 0.8333, 0.1667, 0.3702], ["C", 0.1667, 0.6667, 0.3568], ["C", 0.3333, 0.0, 0.3568], ["C", 0.1667, 0.1667, 0.3568], ["C", 0.3333, 0.5, 0.3568], ["C", 0.5, 0.8333, 0.3568], ["C", 0.5, 0.3333, 0.3568], ["C", 0.6667, 0.6667, 0.3568], ["C", 0.8333, 0.0, 0.3568], ["C", 0.6667, 0.1667, 0.3568], ["C", 0.8333, 0.5, 0.3568], ["C", 0.0, 0.8333, 0.3568], ["C", 0.0, 0.3333, 0.3568], ["H", 0.1667, 0.6667, 0.3339], ["H", 0.3333, 0.0, 0.3339], ["H", 0.1667, 0.1667, 0.3339], ["H", 0.3333, 0.5, 0.3339], ["H", 0.5, 0.8333, 0.3339], ["H", 0.5, 0.3333, 0.3339], ["H", 0.6667, 0.6667, 0.3339], ["H", 0.8333, 0.0, 0.3339], ["H", 0.6667, 0.1667, 0.3339], ["H", 0.8333, 0.5, 0.3339], ["H", 0.0, 0.8333, 0.3339], ["H", 0.0, 0.3333, 0.3339], ["Si", 0.0023, 0.5027, 0.9993], ["Si", 0.1643, 0.8284, 0.999], ["Si", 0.9956, 0.9976, 0.9989], ["Si", 0.1636, 0.331, 0.9982], ["Si", 0.3287, 0.6649, 0.9996], ["Si", 0.3345, 0.1725, 0.998], ["Si", 0.4997, 0.4985, 0.9994], ["Si", 0.67, 0.8364, 0.0004], ["Si", 0.4989, 0.0005, 0.0067], ["Si", 0.6612, 0.3352, 0.9991], ["Si", 0.8345, 0.6645, 0.9999], ["Si", 0.8351, 0.1684, 0.0009], ["C", 0.1664, 0.6673, 0.0144], ["C", 0.3311, 0.0004, 0.0117], ["C", 0.1641, 0.1637, 0.0124], ["C", 0.3322, 0.5, 0.0122], ["C", 0.4994, 0.8324, 0.0126], ["C", 0.498, 0.3331, 0.0144], ["C", 0.6667, 0.6678, 0.0127], ["C", 0.8339, 0.0013, 0.0143], ["C", 0.6664, 0.1686, 0.0127], ["C", 0.8321, 0.497, 0.0128], ["C", 0.001, 0.8343, 0.0126], ["C", 0.9997, 0.3351, 0.013], ["Si", 0.166, 0.6662, 0.054], ["Si", 0.3322, 0.0003, 0.0539], ["Si", 0.1662, 0.1663, 0.0531], ["Si", 0.3326, 0.4994, 0.0531], ["Si", 0.4997, 0.8324, 0.0543], ["Si", 0.4994, 0.3336, 0.0539], ["Si", 0.6668, 0.6667, 0.0534], ["Si", 0.8345, 0.0003, 0.0542], ["Si", 0.6671, 0.1679, 0.0543], ["Si", 0.8331, 0.4995, 0.0534], ["Si", 0.0003, 0.8337, 0.0534], ["Si", 0.0006, 0.334, 0.0535], ["C", 0.1667, 0.5, 0.0671], ["C", 0.3333, 0.8333, 0.0671], ["C", 0.1667, 1.0, 0.0671], ["C", 0.3333, 0.3333, 0.0671], ["C", 0.5, 0.6667, 0.0671], ["C", 0.5, 0.1667, 0.0671], ["C", 0.6667, 0.5, 0.0671], ["C", 0.8333, 0.8333, 0.0671], ["C", 0.6667, 1.0, 0.0671], ["C", 0.8333, 0.3333, 0.0671], ["C", 0.0, 0.6667, 0.0671], ["C", 0.0, 0.1667, 0.0671], ["Si", 0.1667, 0.5, 0.1076], ["Si", 0.3333, 0.8333, 0.1076], ["Si", 0.1667, 1.0, 0.1076], ["Si", 0.3333, 0.3333, 0.1076], ["Si", 0.5, 0.6667, 0.1076], ["Si", 0.5, 0.1667, 0.1076], ["Si", 0.6667, 0.5, 0.1076], ["Si", 0.8333, 0.8333, 0.1076], ["Si", 0.6667, 1.0, 0.1076], ["Si", 0.8333, 0.3333, 0.1076], ["Si", 0.0, 0.6667, 0.1076], ["Si", 0.0, 0.1667, 0.1076], ["C", 0.1667, 0.6667, 0.121], ["C", 0.3333, 0.0, 0.121], ["C", 0.1667, 0.1667, 0.121], ["C", 0.3333, 0.5, 0.121], ["C", 0.5, 0.8333, 0.121], ["C", 0.5, 0.3333, 0.121], ["C", 0.6667, 0.6667, 0.121], ["C", 0.8333, 0.0, 0.121], ["C", 0.6667, 0.1667, 0.121], ["C", 0.8333, 0.5, 0.121], ["C", 0.0, 0.8333, 0.121], ["C", 0.0, 0.3333, 0.121], ["Si", 0.1667, 0.6667, 0.1614], ["Si", 0.3333, 0.0, 0.1614], ["Si", 0.1667, 0.1667, 0.1614], ["Si", 0.3333, 0.5, 0.1614], ["Si", 0.5, 0.8333, 0.1614], ["Si", 0.5, 0.3333, 0.1614], ["Si", 0.6667, 0.6667, 0.1614], ["Si", 0.8333, 0.0, 0.1614], ["Si", 0.6667, 0.1667, 0.1614], ["Si", 0.8333, 0.5, 0.1614], ["Si", 0.0, 0.8333, 0.1614], ["Si", 0.0, 0.3333, 0.1614], ["C", 1.0, 0.5, 0.1747], ["C", 0.1667, 0.8333, 0.1747], ["C", 0.0, 0.0, 0.1747], ["C", 0.1667, 0.3333, 0.1747], ["C", 0.3333, 0.6667, 0.1747], ["C", 0.3333, 0.1667, 0.1747], ["C", 0.5, 0.5, 0.1747], ["C", 0.6667, 0.8333, 0.1747], ["C", 0.5, 1.0, 0.1747], ["C", 0.6667, 0.3333, 0.1747], ["C", 0.8333, 0.6667, 0.1747], ["C", 0.8333, 0.1667, 0.1747], ["Si", 1.0, 0.5, 0.2151], ["Si", 0.1667, 0.8333, 0.2151], ["Si", 0.0, 0.0, 0.2151], ["Si", 0.1667, 0.3333, 0.2151], ["Si", 0.3333, 0.6667, 0.2151], ["Si", 0.3333, 0.1667, 0.2151], ["Si", 0.5, 0.5, 0.2151], ["Si", 0.6667, 0.8333, 0.2151], ["Si", 0.5, 1.0, 0.2151], ["Si", 0.6667, 0.3333, 0.2151], ["Si", 0.8333, 0.6667, 0.2151], ["Si", 0.8333, 0.1667, 0.2151], ["C", 0.1667, 0.6667, 0.2286], ["C", 0.3333, 0.0, 0.2286], ["C", 0.1667, 0.1667, 0.2286], ["C", 0.3333, 0.5, 0.2286], ["C", 0.5, 0.8333, 0.2286], ["C", 0.5, 0.3333, 0.2286], ["C", 0.6667, 0.6667, 0.2286], ["C", 0.8333, 0.0, 0.2286], ["C", 0.6667, 0.1667, 0.2286], ["C", 0.8333, 0.5, 0.2286], ["C", 0.0, 0.8333, 0.2286], ["C", 0.0, 0.3333, 0.2286], ["H", 0.1667, 0.6667, 0.2514], ["H", 0.3333, 0.0, 0.2514], ["H", 0.1667, 0.1667, 0.2514], ["H", 0.3333, 0.5, 0.2514], ["H", 0.5, 0.8333, 0.2514], ["H", 0.5, 0.3333, 0.2514], ["H", 0.6667, 0.6667, 0.2514], ["H", 0.8333, 0.0, 0.2514], ["H", 0.6667, 0.1667, 0.2514], ["H", 0.8333, 0.5, 0.2514], ["H", 0.0, 0.8333, 0.2514], ["H", 0.0, 0.3333, 0.2514], ["O", 0.3417, 0.693, 0.6191], ["O", 0.1247, 0.6146, 0.6511], ["O", 0.4405, 0.7295, 0.7152], ["O", 0.3621, 0.5521, 0.7592], ["N", 0.7797, 0.862, 0.8567], ["Ga", 0.676, 0.8126, 0.7914], ["O", 0.0268, 0.4307, 0.6909], ["O", 0.5273, 0.7267, 0.8188], ["O", 0.9234, 0.8395, 0.6703], ["O", 0.2937, 0.4549, 0.9041], ["O", 0.0605, 0.8131, 0.8778], ["Ga", 0.4927, 0.8904, 0.6937], ["N", 0.2139, 0.8661, 0.6231], ["O", 0.2876, 0.1219, 0.8039], ["Ga", 0.5241, 0.4347, 0.7401], ["O", 0.6857, 0.2083, 0.6672], ["Si", 0.6879, 0.1925, 0.6339], ["Ga", 0.5756, 0.206, 0.6964], ["Ga", 0.2324, 0.1485, 0.84], ["O", 0.862, 0.501, 0.8938], ["Ga", 0.2916, 0.1835, 0.7066], ["O", 0.3691, 0.3797, 0.7126], ["O", 0.0489, 0.5021, 0.8588], ["O", 0.7652, 0.4702, 0.7834], ["N", 0.539, 0.0257, 0.8323], ["O", 0.6357, 0.3276, 0.9647], ["O", 0.1651, 0.1756, 0.9076], ["O", 0.1471, 0.7097, 0.7043], ["Ga", 0.9393, 0.8241, 0.8533], ["Si", 0.8377, 0.078, 0.6963], ["O", 0.7832, 0.0086, 0.9174], ["O", 0.4915, 0.0332, 0.7177], ["Si", 0.8419, 0.6792, 0.656], ["Ga", 0.3341, 0.641, 0.9005], ["O", 0.6807, 0.9675, 0.6837], ["O", 0.8466, 0.6597, 0.9659], ["Si", 0.2001, 0.4325, 0.7708], ["O", 0.1512, 0.3153, 0.9642], ["O", 0.4036, 0.1652, 0.6769], ["Ga", 0.8773, 0.3386, 0.8756], ["O", 0.956, 0.1524, 0.6695], ["O", 0.1218, 0.3092, 0.6215], ["O", 0.1409, 0.0128, 0.6995], ["Si", 0.6125, 0.3248, 0.7899], ["Si", 0.0437, 0.5856, 0.6817], ["N", 0.7605, 0.7208, 0.9105], ["O", 0.9417, 0.7635, 0.7251], ["O", 0.7687, 0.7193, 0.7804], ["O", 0.1656, 0.8096, 0.964], ["Si", 0.5567, 0.178, 0.8487], ["Ga", 0.4186, 0.3572, 0.8811], ["Ga", 0.8796, 0.7972, 0.9404], ["Ga", 0.4026, 0.7379, 0.7535], ["Ga", 0.178, 0.6876, 0.8], ["O", 0.8432, 0.205, 0.7176], ["Ga", 0.8801, 0.0469, 0.837], ["O", 0.6365, 0.6055, 0.7205], ["O", 0.8265, 0.1539, 0.966], ["O", 0.6892, 0.3324, 0.6186], ["Ga", 0.4727, 0.5856, 0.7005], ["O", 0.4433, 0.6332, 0.6647], ["N", 0.227, 0.3138, 0.8571], ["Ga", 0.0539, 0.6444, 0.8843], ["O", 0.3164, 0.6752, 0.9648], ["O", 0.5841, 0.5169, 0.8644], ["O", 0.4048, 0.1799, 0.8602], ["Ga", 0.6281, 0.04, 0.7976], ["N", 0.1538, 0.4952, 0.7994], ["O", 0.5311, 0.0532, 0.6203], ["O", 0.2583, 0.7648, 0.8337], ["Ga", 0.7042, 0.8484, 0.8947], ["Ga", 0.705, 0.528, 0.8996], ["Ga", 0.5933, 0.681, 0.8513], ["O", 0.9265, 0.2354, 0.8405], ["O", 0.5816, 0.1627, 0.7746], ["Ga", 0.1679, 0.1691, 0.9461], ["O", 0.5061, 0.4843, 0.965], ["Si", 0.9751, 0.167, 0.6355], ["N", 0.8769, 0.5693, 0.676], ["O", 0.9863, 0.0313, 0.6208], ["N", 0.9727, 0.995, 0.9597], ["Si", 0.2657, 0.758, 0.6403], ["O", 0.3747, 0.8785, 0.6636], ["N", 0.1893, 0.6709, 0.9143], ["O", 0.6858, 0.8626, 0.9655], ["O", 0.3378, 0.1757, 0.6201], ["O", 0.0292, 0.5257, 0.9647], ["N", 0.8277, 0.1723, 0.6208], ["Si", 0.8515, 0.6405, 0.7946], ["O", 0.0398, 0.0125, 0.8362], ["Si", 0.9729, 0.8977, 0.7031], ["O", 0.9163, 0.497, 0.7334], ["Si", 0.3119, 0.2209, 0.777], ["O", 0.6716, 0.6263, 0.66], ["Ga", 0.338, 0.0415, 0.6447], ["O", 0.572, 0.8817, 0.7698], ["N", 0.4965, 0.7571, 0.8781], ["Ga", 0.7925, 0.5559, 0.7126], ["Si", 0.9631, 0.3772, 0.7228], ["O", 0.6312, 0.3616, 0.7191], ["O", 0.0164, 0.6959, 0.7812], ["O", 0.788, 0.0107, 0.8011], ["O", 0.6412, 0.7984, 0.6213], ["Ga", 0.0824, 0.7156, 0.7412], ["Ga", 0.4445, 0.8331, 0.844], ["O", 0.8617, 0.6774, 0.6212], ["Si", 0.8164, 0.0138, 0.9503], ["N", 0.3426, 0.1899, 0.9615], ["Ga", 0.4021, 0.0151, 0.7535], ["O", 0.198, 0.2783, 0.775], ["O", 0.3082, 0.1267, 0.747], ["Si", 0.5581, 0.6482, 0.6409], ["O", 0.8704, 0.6672, 0.8282], ["N", 0.5288, 0.3706, 0.9136], ["O", 0.9966, 0.2916, 0.8969], ["O", 0.0867, 0.3945, 0.7443], ["N", 0.276, 0.8108, 0.7619], ["O", 0.6788, 0.2315, 0.8729], ["Ga", 0.1116, 0.4011, 0.8352], ["O", 0.4922, 0.5107, 0.619], ["Si", 0.5013, 0.3409, 0.9485], ["Si", 0.1502, 0.3045, 0.8919], ["Si", 0.17, 0.6668, 0.9496], ["O", 0.6122, 0.3004, 0.8233], ["O", 0.8922, 0.9835, 0.7143], ["N", 0.4858, 0.3603, 0.7761]]}, "structure_after_r2scan": {"lattice_angstrom": [[9.228, 5.328, 0.0], [-9.228, 5.328, 0.0], [0.0, 0.0, 46.817]], "sites_fractional": [["Si", 0.0009, 0.5016, 0.5787], ["Si", 0.1754, 0.8444, 0.5878], ["Si", 0.9987, 0.0054, 0.5864], ["Si", 0.1624, 0.3307, 0.5871], ["Si", 0.3359, 0.6703, 0.5849], ["Si", 0.3339, 0.1687, 0.5864], ["Si", 0.4994, 0.5004, 0.5848], ["Si", 0.6632, 0.8274, 0.5869], ["Si", 0.5041, 0.0084, 0.5852], ["Si", 0.6686, 0.3346, 0.5846], ["Si", 0.8403, 0.6719, 0.587], ["Si", 0.8293, 0.1653, 0.5841], ["C", 0.1676, 0.671, 0.5726], ["C", 0.3369, 0.0048, 0.5717], ["C", 0.167, 0.1691, 0.5724], ["C", 0.3299, 0.4995, 0.5728], ["C", 0.5023, 0.8376, 0.5726], ["C", 0.5014, 0.3352, 0.5724], ["C", 0.6702, 0.6665, 0.5723], ["C", 0.8294, 0.9973, 0.5723], ["C", 0.668, 0.1697, 0.5703], ["C", 0.8347, 0.5038, 0.572], ["C", 0.0045, 0.8395, 0.5739], ["C", 0.9996, 0.3338, 0.5715], ["Si", 0.1671, 0.6682, 0.5312], ["Si", 0.3337, 0.0011, 0.5318], ["Si", 0.1671, 0.1671, 0.5322], ["Si", 0.3322, 0.499, 0.5321], ["Si", 0.5013, 0.8347, 0.532], ["Si", 0.4998, 0.3329, 0.5319], ["Si", 0.668, 0.6672, 0.532], ["Si", 0.8317, 0.9983, 0.5319], ["Si", 0.6662, 0.1664, 0.5309], ["Si", 0.8329, 0.5007, 0.5309], ["Si", 0.0012, 0.8355, 0.5326], ["Si", 0.0002, 0.333, 0.5308], ["C", 0.1667, 0.5, 0.5182], ["C", 0.3333, 0.8333, 0.5182], ["C", 0.1667, 1.0, 0.5182], ["C", 0.3333, 0.3333, 0.5182], ["C", 0.5, 0.6667, 0.5182], ["C", 0.5, 0.1667, 0.5182], ["C", 0.6667, 0.5, 0.5182], ["C", 0.8333, 0.8333, 0.5182], ["C", 0.6667, 1.0, 0.5182], ["C", 0.8333, 0.3333, 0.5182], ["C", 0.0, 0.6667, 0.5182], ["C", 0.0, 0.1667, 0.5182], ["Si", 0.1667, 0.5, 0.4778], ["Si", 0.3333, 0.8333, 0.4778], ["Si", 0.1667, 1.0, 0.4778], ["Si", 0.3333, 0.3333, 0.4778], ["Si", 0.5, 0.6667, 0.4778], ["Si", 0.5, 0.1667, 0.4778], ["Si", 0.6667, 0.5, 0.4778], ["Si", 0.8333, 0.8333, 0.4778], ["Si", 0.6667, 1.0, 0.4778], ["Si", 0.8333, 0.3333, 0.4778], ["Si", 0.0, 0.6667, 0.4778], ["Si", 0.0, 0.1667, 0.4778], ["C", 0.1667, 0.6667, 0.4643], ["C", 0.3333, 0.0, 0.4643], ["C", 0.1667, 0.1667, 0.4643], ["C", 0.3333, 0.5, 0.4643], ["C", 0.5, 0.8333, 0.4643], ["C", 0.5, 0.3333, 0.4643], ["C", 0.6667, 0.6667, 0.4643], ["C", 0.8333, 0.0, 0.4643], ["C", 0.6667, 0.1667, 0.4643], ["C", 0.8333, 0.5, 0.4643], ["C", 0.0, 0.8333, 0.4643], ["C", 0.0, 0.3333, 0.4643], ["Si", 0.1667, 0.6667, 0.424], ["Si", 0.3333, 0.0, 0.424], ["Si", 0.1667, 0.1667, 0.424], ["Si", 0.3333, 0.5, 0.424], ["Si", 0.5, 0.8333, 0.424], ["Si", 0.5, 0.3333, 0.424], ["Si", 0.6667, 0.6667, 0.424], ["Si", 0.8333, 0.0, 0.424], ["Si", 0.6667, 0.1667, 0.424], ["Si", 0.8333, 0.5, 0.424], ["Si", 0.0, 0.8333, 0.424], ["Si", 0.0, 0.3333, 0.424], ["C", 1.0, 0.5, 0.4107], ["C", 0.1667, 0.8333, 0.4107], ["C", 0.0, 0.0, 0.4107], ["C", 0.1667, 0.3333, 0.4107], ["C", 0.3333, 0.6667, 0.4107], ["C", 0.3333, 0.1667, 0.4107], ["C", 0.5, 0.5, 0.4107], ["C", 0.6667, 0.8333, 0.4107], ["C", 0.5, 1.0, 0.4107], ["C", 0.6667, 0.3333, 0.4107], ["C", 0.8333, 0.6667, 0.4107], ["C", 0.8333, 0.1667, 0.4107], ["Si", 1.0, 0.5, 0.3702], ["Si", 0.1667, 0.8333, 0.3702], ["Si", 0.0, 0.0, 0.3702], ["Si", 0.1667, 0.3333, 0.3702], ["Si", 0.3333, 0.6667, 0.3702], ["Si", 0.3333, 0.1667, 0.3702], ["Si", 0.5, 0.5, 0.3702], ["Si", 0.6667, 0.8333, 0.3702], ["Si", 0.5, 1.0, 0.3702], ["Si", 0.6667, 0.3333, 0.3702], ["Si", 0.8333, 0.6667, 0.3702], ["Si", 0.8333, 0.1667, 0.3702], ["C", 0.1667, 0.6667, 0.3568], ["C", 0.3333, 0.0, 0.3568], ["C", 0.1667, 0.1667, 0.3568], ["C", 0.3333, 0.5, 0.3568], ["C", 0.5, 0.8333, 0.3568], ["C", 0.5, 0.3333, 0.3568], ["C", 0.6667, 0.6667, 0.3568], ["C", 0.8333, 0.0, 0.3568], ["C", 0.6667, 0.1667, 0.3568], ["C", 0.8333, 0.5, 0.3568], ["C", 0.0, 0.8333, 0.3568], ["C", 0.0, 0.3333, 0.3568], ["H", 0.1667, 0.6667, 0.3339], ["H", 0.3333, 0.0, 0.3339], ["H", 0.1667, 0.1667, 0.3339], ["H", 0.3333, 0.5, 0.3339], ["H", 0.5, 0.8333, 0.3339], ["H", 0.5, 0.3333, 0.3339], ["H", 0.6667, 0.6667, 0.3339], ["H", 0.8333, 0.0, 0.3339], ["H", 0.6667, 0.1667, 0.3339], ["H", 0.8333, 0.5, 0.3339], ["H", 0.0, 0.8333, 0.3339], ["H", 0.0, 0.3333, 0.3339], ["Si", 0.0013, 0.4997, 0.9994], ["Si", 0.1637, 0.8251, 0.999], ["Si", 0.9939, 0.994, 0.9989], ["Si", 0.1625, 0.3276, 0.9982], ["Si", 0.3279, 0.662, 0.9998], ["Si", 0.3329, 0.1693, 0.9985], ["Si", 0.4992, 0.4954, 0.9993], ["Si", 0.6684, 0.8333, 0.0006], ["Si", 0.4985, 0.9981, 0.0065], ["Si", 0.66, 0.332, 0.9994], ["Si", 0.8339, 0.6619, 0.9998], ["Si", 0.8337, 0.1646, 0.0005], ["C", 0.1656, 0.6645, 0.0146], ["C", 0.3305, 0.9976, 0.0119], ["C", 0.1626, 0.1608, 0.0127], ["C", 0.3316, 0.4971, 0.0121], ["C", 0.4982, 0.8299, 0.0129], ["C", 0.4972, 0.3307, 0.0146], ["C", 0.6659, 0.6651, 0.0127], ["C", 0.8327, 0.9986, 0.0144], ["C", 0.666, 0.1662, 0.0129], ["C", 0.8312, 0.4944, 0.0129], ["C", 0.0005, 0.8317, 0.0127], ["C", 0.9984, 0.3319, 0.0128], ["Si", 0.1658, 0.6657, 0.054], ["Si", 0.3321, 0.9997, 0.0538], ["Si", 0.1658, 0.1656, 0.053], ["Si", 0.3324, 0.4988, 0.0529], ["Si", 0.4995, 0.8321, 0.0543], ["Si", 0.4992, 0.3333, 0.0538], ["Si", 0.6667, 0.6662, 0.0532], ["Si", 0.8345, 0.9999, 0.054], ["Si", 0.6671, 0.1675, 0.0542], ["Si", 0.8328, 0.4989, 0.0532], ["Si", 0.0003, 0.8333, 0.0532], ["Si", 0.0002, 0.3333, 0.0532], ["C", 0.1667, 0.5, 0.0671], ["C", 0.3333, 0.8333, 0.0671], ["C", 0.1667, 1.0, 0.0671], ["C", 0.3333, 0.3333, 0.0671], ["C", 0.5, 0.6667, 0.0671], ["C", 0.5, 0.1667, 0.0671], ["C", 0.6667, 0.5, 0.0671], ["C", 0.8333, 0.8333, 0.0671], ["C", 0.6667, 1.0, 0.0671], ["C", 0.8333, 0.3333, 0.0671], ["C", 0.0, 0.6667, 0.0671], ["C", 0.0, 0.1667, 0.0671], ["Si", 0.1667, 0.5, 0.1076], ["Si", 0.3333, 0.8333, 0.1076], ["Si", 0.1667, 1.0, 0.1076], ["Si", 0.3333, 0.3333, 0.1076], ["Si", 0.5, 0.6667, 0.1076], ["Si", 0.5, 0.1667, 0.1076], ["Si", 0.6667, 0.5, 0.1076], ["Si", 0.8333, 0.8333, 0.1076], ["Si", 0.6667, 1.0, 0.1076], ["Si", 0.8333, 0.3333, 0.1076], ["Si", 0.0, 0.6667, 0.1076], ["Si", 0.0, 0.1667, 0.1076], ["C", 0.1667, 0.6667, 0.121], ["C", 0.3333, 0.0, 0.121], ["C", 0.1667, 0.1667, 0.121], ["C", 0.3333, 0.5, 0.121], ["C", 0.5, 0.8333, 0.121], ["C", 0.5, 0.3333, 0.121], ["C", 0.6667, 0.6667, 0.121], ["C", 0.8333, 0.0, 0.121], ["C", 0.6667, 0.1667, 0.121], ["C", 0.8333, 0.5, 0.121], ["C", 0.0, 0.8333, 0.121], ["C", 0.0, 0.3333, 0.121], ["Si", 0.1667, 0.6667, 0.1614], ["Si", 0.3333, 0.0, 0.1614], ["Si", 0.1667, 0.1667, 0.1614], ["Si", 0.3333, 0.5, 0.1614], ["Si", 0.5, 0.8333, 0.1614], ["Si", 0.5, 0.3333, 0.1614], ["Si", 0.6667, 0.6667, 0.1614], ["Si", 0.8333, 0.0, 0.1614], ["Si", 0.6667, 0.1667, 0.1614], ["Si", 0.8333, 0.5, 0.1614], ["Si", 0.0, 0.8333, 0.1614], ["Si", 0.0, 0.3333, 0.1614], ["C", 1.0, 0.5, 0.1747], ["C", 0.1667, 0.8333, 0.1747], ["C", 0.0, 0.0, 0.1747], ["C", 0.1667, 0.3333, 0.1747], ["C", 0.3333, 0.6667, 0.1747], ["C", 0.3333, 0.1667, 0.1747], ["C", 0.5, 0.5, 0.1747], ["C", 0.6667, 0.8333, 0.1747], ["C", 0.5, 1.0, 0.1747], ["C", 0.6667, 0.3333, 0.1747], ["C", 0.8333, 0.6667, 0.1747], ["C", 0.8333, 0.1667, 0.1747], ["Si", 1.0, 0.5, 0.2151], ["Si", 0.1667, 0.8333, 0.2151], ["Si", 0.0, 0.0, 0.2151], ["Si", 0.1667, 0.3333, 0.2151], ["Si", 0.3333, 0.6667, 0.2151], ["Si", 0.3333, 0.1667, 0.2151], ["Si", 0.5, 0.5, 0.2151], ["Si", 0.6667, 0.8333, 0.2151], ["Si", 0.5, 1.0, 0.2151], ["Si", 0.6667, 0.3333, 0.2151], ["Si", 0.8333, 0.6667, 0.2151], ["Si", 0.8333, 0.1667, 0.2151], ["C", 0.1667, 0.6667, 0.2286], ["C", 0.3333, 0.0, 0.2286], ["C", 0.1667, 0.1667, 0.2286], ["C", 0.3333, 0.5, 0.2286], ["C", 0.5, 0.8333, 0.2286], ["C", 0.5, 0.3333, 0.2286], ["C", 0.6667, 0.6667, 0.2286], ["C", 0.8333, 0.0, 0.2286], ["C", 0.6667, 0.1667, 0.2286], ["C", 0.8333, 0.5, 0.2286], ["C", 0.0, 0.8333, 0.2286], ["C", 0.0, 0.3333, 0.2286], ["H", 0.1667, 0.6667, 0.2514], ["H", 0.3333, 0.0, 0.2514], ["H", 0.1667, 0.1667, 0.2514], ["H", 0.3333, 0.5, 0.2514], ["H", 0.5, 0.8333, 0.2514], ["H", 0.5, 0.3333, 0.2514], ["H", 0.6667, 0.6667, 0.2514], ["H", 0.8333, 0.0, 0.2514], ["H", 0.6667, 0.1667, 0.2514], ["H", 0.8333, 0.5, 0.2514], ["H", 0.0, 0.8333, 0.2514], ["H", 0.0, 0.3333, 0.2514], ["O", 0.3401, 0.6847, 0.6192], ["O", 0.1232, 0.6042, 0.6511], ["O", 0.4415, 0.7137, 0.7159], ["O", 0.3584, 0.5331, 0.7597], ["N", 0.7751, 0.8435, 0.857], ["Ga", 0.6723, 0.7932, 0.7918], ["O", 0.0291, 0.4197, 0.691], ["O", 0.5221, 0.7072, 0.8189], ["O", 0.9214, 0.8272, 0.6703], ["O", 0.2863, 0.4377, 0.9045], ["O", 0.0492, 0.7927, 0.8794], ["Ga", 0.4901, 0.8725, 0.694], ["N", 0.2139, 0.8578, 0.6234], ["O", 0.2832, 0.1019, 0.804], ["Ga", 0.5231, 0.4217, 0.7411], ["O", 0.6857, 0.2004, 0.6675], ["Si", 0.6869, 0.1871, 0.6342], ["Ga", 0.5762, 0.1896, 0.6975], ["Ga", 0.2283, 0.1299, 0.8401], ["O", 0.8565, 0.482, 0.8946], ["Ga", 0.2926, 0.1699, 0.7073], ["O", 0.3689, 0.3663, 0.7131], ["O", 0.0467, 0.4832, 0.86], ["O", 0.7635, 0.4497, 0.7839], ["N", 0.5353, 0.006, 0.8326], ["O", 0.6323, 0.3202, 0.9651], ["O", 0.1598, 0.1583, 0.908], ["O", 0.147, 0.6973, 0.7045], ["Ga", 0.9342, 0.8052, 0.8535], ["Si", 0.8355, 0.0655, 0.6961], ["O", 0.7759, 0.9929, 0.9173], ["O", 0.4898, 0.0155, 0.7181], ["Si", 0.8413, 0.667, 0.6562], ["Ga", 0.327, 0.6229, 0.9002], ["O", 0.6785, 0.9551, 0.6835], ["O", 0.8494, 0.6573, 0.9661], ["Si", 0.1959, 0.4134, 0.771], ["O", 0.1485, 0.3078, 0.9643], ["O", 0.4049, 0.1521, 0.6778], ["Ga", 0.8723, 0.3192, 0.8762], ["O", 0.9542, 0.1427, 0.6694], ["O", 0.1199, 0.3039, 0.6215], ["O", 0.1394, 0.0034, 0.6984], ["Si", 0.6098, 0.3052, 0.7901], ["Si", 0.0433, 0.5736, 0.682], ["N", 0.7503, 0.7035, 0.9118], ["O", 0.9423, 0.7527, 0.7249], ["O", 0.7604, 0.6949, 0.7809], ["O", 0.1661, 0.8049, 0.9642], ["Si", 0.5526, 0.1582, 0.8489], ["Ga", 0.4157, 0.3388, 0.8806], ["Ga", 0.8803, 0.7902, 0.9396], ["Ga", 0.3987, 0.719, 0.754], ["Ga", 0.1733, 0.6686, 0.8], ["O", 0.8404, 0.1926, 0.7171], ["Ga", 0.8769, 0.028, 0.8373], ["O", 0.6362, 0.5904, 0.7207], ["O", 0.8229, 0.1459, 0.9658], ["O", 0.6883, 0.3273, 0.6189], ["Ga", 0.4719, 0.5699, 0.7008], ["O", 0.446, 0.6266, 0.6653], ["N", 0.2242, 0.2954, 0.8574], ["Ga", 0.0477, 0.6256, 0.885], ["O", 0.3168, 0.6719, 0.9652], ["O", 0.582, 0.5, 0.8646], ["O", 0.4012, 0.1614, 0.8602], ["Ga", 0.6252, 0.0203, 0.798], ["N", 0.1485, 0.4758, 0.7996], ["O", 0.5309, 0.0482, 0.6204], ["O", 0.2519, 0.7427, 0.834], ["Ga", 0.6971, 0.831, 0.8947], ["Ga", 0.701, 0.513, 0.8997], ["Ga", 0.5894, 0.6634, 0.8514], ["O", 0.9217, 0.2161, 0.8411], ["O", 0.5782, 0.1435, 0.775], ["Ga", 0.1639, 0.1604, 0.9462], ["O", 0.5063, 0.4783, 0.9651], ["Si", 0.9734, 0.1612, 0.6356], ["N", 0.8762, 0.5568, 0.676], ["O", 0.9845, 0.0261, 0.6208], ["N", 0.9691, 0.9878, 0.9599], ["Si", 0.264, 0.7485, 0.6407], ["O", 0.3743, 0.8666, 0.6638], ["N", 0.1875, 0.6597, 0.9145], ["O", 0.6815, 0.8575, 0.966], ["O", 0.3334, 0.166, 0.6206], ["O", 0.0298, 0.5218, 0.9651], ["N", 0.8268, 0.1681, 0.6209], ["Si", 0.8475, 0.6201, 0.7949], ["O", 0.0363, 0.9935, 0.8367], ["Si", 0.9723, 0.8863, 0.703], ["O", 0.9155, 0.4835, 0.7331], ["Si", 0.3088, 0.2023, 0.7772], ["O", 0.6708, 0.614, 0.6597], ["Ga", 0.3353, 0.0325, 0.6454], ["O", 0.5673, 0.8621, 0.7704], ["N", 0.4911, 0.7377, 0.8781], ["Ga", 0.7899, 0.54, 0.7126], ["Si", 0.9627, 0.3639, 0.7227], ["O", 0.629, 0.3462, 0.7198], ["O", 0.0119, 0.678, 0.7811], ["O", 0.7849, 0.9907, 0.8015], ["O", 0.642, 0.7922, 0.6216], ["Ga", 0.0808, 0.7027, 0.7414], ["Ga", 0.4396, 0.8129, 0.8439], ["O", 0.8622, 0.6698, 0.6212], ["Si", 0.8126, 0.0053, 0.95], ["N", 0.3388, 0.1849, 0.9622], ["Ga", 0.4003, 0.9968, 0.754], ["O", 0.1951, 0.2599, 0.7752], ["O", 0.306, 0.1089, 0.747], ["Si", 0.5596, 0.6419, 0.6412], ["O", 0.8691, 0.6486, 0.8284], ["N", 0.5235, 0.3561, 0.9138], ["O", 0.9909, 0.2712, 0.8974], ["O", 0.0836, 0.3765, 0.7444], ["N", 0.2726, 0.7928, 0.7621], ["O", 0.6737, 0.2126, 0.8734], ["Ga", 0.1057, 0.3824, 0.8354], ["O", 0.4905, 0.5059, 0.6191], ["Si", 0.4978, 0.3326, 0.9486], ["Si", 0.1459, 0.287, 0.8919], ["Si", 0.1705, 0.6615, 0.9496], ["O", 0.6092, 0.2809, 0.8235], ["O", 0.8907, 0.9716, 0.7141], ["N", 0.483, 0.3417, 0.7767]]}, "definitions": "The barrier for holes is the channel's valence edge less the insulator's, and that for electrons is the insulator's conduction edge less the channel's. By our own rule, the glass's valence edge passes over one filled level for every 20 anions, which in oxides usually puts it 0.2 to 0.7 eV under the highest, and with nitrogen can put it further. Its conduction edge passes over up to as many empty levels that are spread over fewer than ten atoms.", "run_times": ["r²SCAN and HSE06 on the channel's crystal (8 atoms): 8 s on 16 vCPUs (Intel Xeon).", "melt, quench and vibrations of the glass with PET-MAD, 6 runs (122 atoms): 2,170 to 2,430 s each on 4 vCPUs (AMD EPYC).", "r²SCAN relaxation of the glass in the DFT code, 6 runs (122 atoms): 213 to 1,553 s each on 16 vCPUs (AMD EPYC, Intel Xeon).", "levels of the glass in the DFT code, once with HSE06 and twice with dielectric-dependent PBE0, 6 runs (122 atoms): 435 to 657 s each on 16 vCPUs (AMD EPYC, Intel Xeon).", "melt and quench of the insulator on the channel with PET-MAD, 10 runs (294 atoms): 755 to 1,764 s each on 16 vCPUs (AMD EPYC, Intel Xeon).", "r²SCAN relaxation of the stack in the DFT code, 10 runs (390 atoms): 219 to 410 s each on 16 vCPUs (AMD EPYC, Intel Xeon)."]}